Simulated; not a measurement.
{"series": "cyclo[C(CH2CH3)CH2CH2CHCHCH]* → cyclo[C(CH2CH3)CH2CHCHCHCH]* + H*, on the clean faces of conductors", "what_changes": "the face", "about": "These values are gathered from the members' own records, and the series may have further members that aren't given here. A pair of members is compared in the methods that have both. The methods disagree on it if two put it in opposite orders, each by more than any stated margin, and it's otherwise too close to tell if one is within that margin. Signs are counted likewise. A percentage is null where the mean size is within the margin. Agreement between methods doesn't show that they're right.", "quantities": [{"quantity": "the reaction's energy, in eV", "methods_and_checks": ["Plane-wave PAW DFT. rev-vdW-DF2 made the structures and vibrations, from starts that learned potentials proposed, and r²SCAN+rVV10, optB88-vdW and RPBE are single points on those structures. optB88-vdW is close kin to rev-vdW-DF2, so their agreement shows little, and RPBE has no dispersion, so it binds large fragments too weakly. A star marks what is adsorbed. Each fragment is alone in its cell on a clean face, where a film that grows is crowded and rough. Energies are electronic, with no zero-point energy unless they say so. Against 9 binding energies of H, O and small molecules on Ru, Rh and Ir, derived from measurements, the mean absolute error was 0.33 eV (29% of the mean size) in rev-vdW-DF2, 0.49 (43%) in r²SCAN+rVV10, 0.33 (29%) in optB88-vdW and 0.29 (25%) in RPBE. In rev-vdW-DF2, all of them were too strong. RPBE's error is mostly that of NH₃ and two alkanes, which it binds too weakly or not at all. In rev-vdW-DF2, 7 differences between them of over 0.2 eV (0.61 on average) were 25% off, and 100% had the right sign. So rev-vdW-DF2 missed our pass mark (0.2 eV and 25%, with differences under 50% off and 85% right in sign). Trends between faces are barely tested. No measured case had a halogen, a precursor or a large ligand, or was on Mo or a compound."], "members": [{"member": "Mo(110)", "rev-vdW-DF2": -0.54, "r²SCAN+rVV10": -0.59, "optB88-vdW": -0.48, "RPBE": -0.5}, {"member": "Mo(111)", "rev-vdW-DF2": -0.21, "r²SCAN+rVV10": -0.25, "optB88-vdW": -0.21, "RPBE": -0.17}, {"member": "Mo(321)", "rev-vdW-DF2": -0.54, "r²SCAN+rVV10": -0.63, "optB88-vdW": -0.5, "RPBE": -0.54}, {"member": "Ru(0001)", "rev-vdW-DF2": -0.78, "r²SCAN+rVV10": -0.85, "optB88-vdW": -0.73, "RPBE": -0.55}, {"member": "Ru(10-11)", "rev-vdW-DF2": -0.65, "r²SCAN+rVV10": -0.77, "optB88-vdW": -0.61, "RPBE": -0.38}, {"member": "Ru(10-15)", "rev-vdW-DF2": -0.42, "r²SCAN+rVV10": -0.53, "optB88-vdW": -0.36, "RPBE": -0.21}], "agreement": {"margin": 0.05, "all methods but RPBE": {"on_each_member's_sign": {"agree": 6, "disagree": 0}, "on_each_pair's_order": {"agree": 14, "disagree": 0, "too_close_to_tell": 1}}, "all methods": {"on_each_member's_sign": {"agree": 6, "disagree": 0}, "on_each_pair's_order": {"agree": 9, "disagree": 2, "too_close_to_tell": 4}}, "r²SCAN+rVV10 against rev-vdW-DF2": {"on_each_member's_sign": {"agree": 6, "disagree": 0}, "on_each_pair's_order": {"agree": 14, "disagree": 0, "too_close_to_tell": 1}, "mean_difference": -0.08, "mean_absolute_difference_as_percent_of_the_mean_size": 15.3, "mean_absolute_difference_in_changes_between_members_as_percent_of_their_mean_size": 16.9}, "optB88-vdW against rev-vdW-DF2": {"on_each_member's_sign": {"agree": 6, "disagree": 0}, "on_each_pair's_order": {"agree": 14, "disagree": 0, "too_close_to_tell": 1}, "mean_difference": 0.0417, "mean_absolute_difference_as_percent_of_the_mean_size": 8.0, "mean_absolute_difference_in_changes_between_members_as_percent_of_their_mean_size": 10.5}, "RPBE against rev-vdW-DF2": {"on_each_member's_sign": {"agree": 6, "disagree": 0}, "on_each_pair's_order": {"agree": 9, "disagree": 2, "too_close_to_tell": 4}, "mean_difference": 0.132, "mean_absolute_difference_as_percent_of_the_mean_size": 25.2, "mean_absolute_difference_in_changes_between_members_as_percent_of_their_mean_size": 59.0}}}, {"quantity": "the barrier, as the rise from the reactants to the highest of them, the top and the products, in eV", "methods_and_checks": ["Plane-wave PAW DFT. rev-vdW-DF2 made the structures and vibrations, from starts that learned potentials proposed, and r²SCAN+rVV10, optB88-vdW and RPBE are single points on those structures. optB88-vdW is close kin to rev-vdW-DF2, so their agreement shows little, and RPBE has no dispersion, so it binds large fragments too weakly. A star marks what is adsorbed. Each fragment is alone in its cell on a clean face, where a film that grows is crowded and rough. Energies are electronic, with no zero-point energy unless they say so. Against 15 barriers of small molecules on Ru, Rh, Ir and NiAl, derived from measurements (three are those of functionals that match molecular beams, one of them RPBE), the mean absolute error was 0.41 eV (46% of the mean size) in rev-vdW-DF2, 0.50 (55%) in r²SCAN+rVV10, 0.35 (39%) in optB88-vdW and 0.16 (18%) in RPBE. On average rev-vdW-DF2 put the 7 from the gas 0.56 eV (77%) too low, the 5 splittings on the surface 0.29 eV (31%) too low and the 3 recombinations 0.28 eV (22%) too high. In rev-vdW-DF2, 29 differences between them of over 0.2 eV (0.87 on average) were 58% off, and 86% had the right sign. So rev-vdW-DF2 missed our pass mark (0.2 eV and 25%, with differences under 50% off and 85% right in sign). RPBE met it. Trends between faces are barely tested. No measured case had a halogen, a precursor or a large ligand, or was on Mo or a silicide."], "members": [{"member": "Mo(110)", "rev-vdW-DF2": 0.18, "r²SCAN+rVV10": 0.21, "optB88-vdW": 0.2, "RPBE": 0.2}, {"member": "Mo(111)", "rev-vdW-DF2": 0.29, "r²SCAN+rVV10": 0.31, "optB88-vdW": 0.35, "RPBE": 0.4}, {"member": "Mo(321)", "rev-vdW-DF2": 0.43, "r²SCAN+rVV10": 0.47, "optB88-vdW": 0.51, "RPBE": 0.58}, {"member": "Ru(0001)", "rev-vdW-DF2": 0.02, "r²SCAN+rVV10": 0.01, "optB88-vdW": 0.08, "RPBE": 0.21}, {"member": "Ru(10-11)", "rev-vdW-DF2": 0.01, "r²SCAN+rVV10": 0.0, "optB88-vdW": 0.01, "RPBE": 0.12}, {"member": "Ru(10-15)", "rev-vdW-DF2": 0.26, "r²SCAN+rVV10": 0.25, "optB88-vdW": 0.32, "RPBE": 0.46}], "agreement": {"margin": 0.05, "all methods but RPBE": {"on_each_member's_sign": {"agree": 4, "disagree": 0, "too_close_to_tell": 2}, "on_each_pair's_order": {"agree": 12, "disagree": 0, "too_close_to_tell": 3}}, "all methods": {"on_each_member's_sign": {"agree": 4, "disagree": 0, "too_close_to_tell": 2}, "on_each_pair's_order": {"agree": 11, "disagree": 1, "too_close_to_tell": 3}}, "r²SCAN+rVV10 against rev-vdW-DF2": {"on_each_member's_sign": {"agree": 4, "disagree": 0, "too_close_to_tell": 2}, "on_each_pair's_order": {"agree": 12, "disagree": 0, "too_close_to_tell": 3}, "mean_difference": 0.01, "mean_absolute_difference_as_percent_of_the_mean_size": 10.1, "mean_absolute_difference_in_changes_between_members_as_percent_of_their_mean_size": 13.4}, "optB88-vdW against rev-vdW-DF2": {"on_each_member's_sign": {"agree": 4, "disagree": 0, "too_close_to_tell": 2}, "on_each_pair's_order": {"agree": 13, "disagree": 0, "too_close_to_tell": 2}, "mean_difference": 0.0467, "mean_absolute_difference_as_percent_of_the_mean_size": 23.5, "mean_absolute_difference_in_changes_between_members_as_percent_of_their_mean_size": 17.4}, "RPBE against rev-vdW-DF2": {"on_each_member's_sign": {"agree": 4, "disagree": 0, "too_close_to_tell": 2}, "on_each_pair's_order": {"agree": 12, "disagree": 0, "too_close_to_tell": 3}, "mean_difference": 0.13, "mean_absolute_difference_as_percent_of_the_mean_size": 65.5, "mean_absolute_difference_in_changes_between_members_as_percent_of_their_mean_size": 39.5}}}]}